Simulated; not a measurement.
{"formula": "CaLaCuFeO6", "space_group": "Pc", "property": "magnetic ground state among collinear orders", "method": {"name": "r²SCAN+U (U = 3 eV on Cu and 2.5 eV on Fe)", "program": "dft", "known_error": "On oxides and halides with a U in our tests, it told rightly whether a magnet has a net moment or is an antiferromagnet in 158 of 184, missed measured ordered moments by 0.3 μB on average, and gave an order to 10 of 11 that really have none. Its competing phases and elements may have used one too. Put on one zero, their energies agreed within 0.13 meV per atom in nine of ten, but about one magnetic run in fifty ended in another state."}, "notes": ["The moments are spins alone, and a site's is that within a sphere whose radius is about 0.4 of its atom's shortest bond.", "A label such as O1 counts that element's sites, in the structure's order.", "The polarisation is averaged over about 0.1 eV."], "caution": "Some of these results are doubtful; see the notes after them.", "structure": {"cell": {"a": 5.422, "b": 5.425, "c": 9.363, "beta": 125.32}, "sites": [["Ca", "2a", 0, 0.2105, 0], ["La", "2a", 0.4886, 0.2743, 0.5005], ["Cu", "2a", 0.7416, 0.2518, 0.2497], ["Fe", "2a", 0.2428, 0.2504, 0.7508], ["O", "2a", 0.0584, 0.0233, 0.2824], ["O", "2a", 0.4113, 0.4708, 0.2116], ["O", "2a", 0.4825, 0.0328, 0.7191], ["O", "2a", 0.5595, 0.2594, -0.0058], ["O", "2a", 0.9388, 0.2359, 0.5062], ["O", "2a", 1.0026, 0.459, 0.7887]], "relaxed_in": "r²SCAN+U (U = 3 eV on Cu and 2.5 eV on Fe)", "starting_structure": "a calculated one from the Materials Project"}, "values": {"magnetic_order": "ferrimagnetic", "kind_of_order_is_decided_in_this_method": true, "net_moment_μB_per_formula_unit": 2.0, "magnetisation_T": 0.21, "site_moments_μB": {"Cu": -0.82, "Fe": 3.22, "O1": -0.12, "O2": -0.12, "O3": -0.11, "O4": -0.12, "O5": -0.11, "O6": -0.12}, "spin_polarisation_at_fermi_level_percent": 100, "whole_band_gap_of_the_insulating_spin_eV": 2.35, "list_of_orders": [{"order": "parallel spins on Fe with Cu opposed", "energy_meV_per_magnetic_atom": 0}, {"order": "spins opposed in 2/3 of the Fe–Fe pairs at 5.42 Å", "energy_meV_per_magnetic_atom": 26}, {"order": "spins opposed in half of the Fe–Fe pairs at 5.42 Å", "energy_meV_per_magnetic_atom": 55}, {"order": "spins opposed in half of the Fe–Fe pairs at 5.42 Å (0.6 μB on Cu)", "energy_meV_per_magnetic_atom": 80}]}, "ground_state": {"method": "r²SCAN+U", "program": "dft", "energy_above_hull_meV_per_atom": 47}, "notes_on_the_results": {"notes": ["By their coarse meshes of k-points, the list's energies can be several meV off.", "Spins are opposed in all of the Cu–Fe pairs at 3.81 Å and in all at 3.83 Å. The pairs that O bridges at over 140° are Cu–O–Fe at 3.81 Å (156°) and 3.83 Å (156 to 161°), all opposed.", "This is the lowest state found from 17 collinear starts. The list's distances and energies, per Cu or Fe atom, are from rougher runs with fewer k-points, on the structure relaxed from parallel spins. With the two compared states relaxed and with the full k-points, the best other state whose large spins aren't parallel lies 12.8 meV per Cu or Fe atom higher. The list leaves out further states, from +70 up.", "The electrons with a U may settle in several states, and this is the lowest that a search found in this cell. A run that starts from free atoms' orbitals, with high parallel spins, ends instead in another metallic state. That lies 6 meV per atom above the lowest state that a search of the orbitals finds, with both on a starting guess that a learned potential had relaxed and DFT hadn't.", "It is a half-metal, with its gap in the minority spin.", "The crystal comes out as a metal with its U, which suits insulators: a U favours moments, and an order of charges or orbitals that would open a gap can be missed."]}}